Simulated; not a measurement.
{"material": "amorphous Zn₅₃Sn₃₄W₁₃ oxide", "nominal_atomic_percent": {"O": 61.54, "Sn": 13.08, "W": 5.0, "Zn": 20.38}, "how_its_cells_were_made": "The learned potential PET-MAD-S 1.6 cooled 6 melts of about 100 atoms (starting temperature 2900 to 3900 K) at 64 to 85 K/ps, with its pressure corrected to DFT's, to 45% of their starting temperature, and then to 300 K in a few ps. VASP, in r²SCAN+rVV10 without spin, then relaxed each glass's atoms and volume at 0 K. Springs kept the hot anions from pairing. So fast a quench leaves more disorder than a real glass has, and the composition may really crystallise or unmix.", "cells": 6, "density": {"method": "The volume that VASP's r²SCAN+rVV10 gave after the learned potential's quench.", "known_error": "It was 4% from the measured density (root mean square) in 45 oxide glasses and dense films.", "g_per_cm3": 6.29}, "thermal_conductivity": {"method": "Calculated by the harmonic theory of Allen and Feldman, in r²SCAN+rVV10 without spin, by our plane-wave PAW DFT code. That relaxed each cell's atoms again at its volume, to 0.003 eV/Å, and found its force constants by perturbation theory, at 500 eV and Γ. They were interpolated to 4×4×4 wavevectors, with the long-ranged forces of the Born charges. A mode's diffusivity sums its couplings to the others by the heat flux, and we gave that sum's delta function a Gaussian's standard deviation of 0.99 to 1 meV, which is four spacings of the lower half of the modes. The modes have Bose–Einstein statistics, and the structure is frozen at every temperature. Anharmonicity, the long free paths of sound waves, any electrons' heat and a film's interfaces are left out.", "known_error": "It usually reads low, and it failed its check on films. For about 55 bulk oxide glasses at room temperature, it gave a median 0.8 of the measured value, and 0.65 to 1.1 for eight in ten. About a quarter of those were measured as diffusivities, which we multiplied by our own heat capacities. For 19 oxide and nitride films the median was 0.8 too, but that range was 0.5 to 1.6, and it predicted the changes between one laboratory's films no better than assuming none. In–Zn and In–Ga–Zn oxides read 0.45 to 0.75, and no oxide of Hf or Zr could be checked. Other temperatures are nearly unchecked, and the cold values can be much lower still, as Si₃N₄'s was at 100 K.", "numerical_tests": "In tests on three to fourteen oxide cells each, other k-points, a higher cutoff or HSE06 moved the value at 300 K by under 2%. Twice the atoms moved Al₂O₃'s by 2%, and SiO₂'s by −1 ± 8%. VASP's force constants, with our own sum, agreed within 3% in two cells.", "at_300_k_w_per_m_k": 0.712, "its_standard_error_over_the_cells": 0.02, "by_cell_at_300_k_w_per_m_k": {"1": 0.689, "2": 0.802, "3": 0.685, "4": 0.68, "5": 0.701, "6": 0.714}, "thermal_diffusivity_at_300_k_mm2_per_s": 0.282, "by_temperature_w_per_m_k": {"100 K": 0.408, "150 K": 0.532, "200 K": 0.615, "250 K": 0.672, "300 K": 0.712, "400 K": 0.761, "500 K": 0.787, "600 K": 0.803}}, "minimum_thermal_conductivity": {"method": "Cahill and Pohl's formula, for comparison, with the speeds of sound from Voigt's averages of VASP's r²SCAN+rVV10 elastic constants. For those a learned potential proposed how the ions follow a strain.", "known_error": "For about 75 oxides and nitrides, the value at 300 K was a median 1.0 times the measured one, and 0.7 to 1.6 for eight in ten. Such cells' Young's moduli average about a fifth under the measured ones, so the speeds are probably a tenth low.", "longitudinal_and_transverse_speeds_km_per_s": [4.7, 2.42], "at_300_k_w_per_m_k": 0.89, "at_high_temperature_w_per_m_k": 0.98}, "thermodynamics": {"method": "Our harmonic sums over the same r²SCAN+rVV10 modes of our DFT code, at constant volume.", "known_error": "They weren't checked against measurements. They leave out anharmonicity, expansion, the glass transition and the configurational entropy.", "heat_capacity_j_per_g_k": {"100 K": 0.184, "150 K": 0.263, "200 K": 0.323, "250 K": 0.368, "300 K": 0.401, "400 K": 0.443, "500 K": 0.467, "600 K": 0.482}, "vibrational_entropy_at_300_k_j_per_k_and_mole_of_atoms": 21.7, "zero_point_energy_mev_per_atom": 65.2}, "vibrations": {"method": "Our sums over the same harmonic r²SCAN+rVV10 modes and Allen–Feldman diffusivities of our DFT code, with the cells pooled. A participation ratio is 1 where all atoms share a mode's energy equally.", "known_error": "They weren't checked against measurements. In four cells of various glasses, VASP's wavenumbers agreed within about 5 cm⁻¹ (root mean square). So small a cell describes the lowest band poorly, and overstates a localised mode's participation ratio.", "columns": ["per cent of the modes", "their mean diffusivity in mm²/s", "per cent of the conductivity at 300 K", "their mean participation ratio at Γ", "per cent of the infrared intensity at Γ, by the Born charges of every cell"], "by_wavenumber_per_cm": {"0 to 100": [11.6, 0.467, 24.7, 0.26, 1.3], "100 to 200": [21.8, 0.34, 32.6, 0.34, 6.2], "200 to 300": [16.5, 0.252, 17.1, 0.39, 11.5], "300 to 400": [12.1, 0.198, 8.8, 0.29, 18.0], "400 to 500": [11.5, 0.2, 7.3, 0.23, 18.9], "500 to 600": [10.0, 0.199, 5.3, 0.2, 16.1], "600 to 700": [8.1, 0.157, 2.8, 0.14, 11.8], "700 to 800": [4.5, 0.125, 1.0, 0.09, 7.4], "800 to 900": [2.3, 0.092, 0.3, 0.05, 6.4], "900 to 1000": [1.6, 0.026, 0.0, 0.03, 2.3], "1000 to 1100": [0.1, 0.0, 0.0, 0.04, 0.0]}}, "dielectric_response": {"method": "Perturbation theory in r²SCAN+rVV10 by our DFT code, on a shifted 2×2×2 mesh, with the ions' part from the harmonic modes at Γ. One soft mode can dominate that part in a cell, so these are medians over every cell.", "known_error": "These weren't themselves checked against measurements. In 356 oxide cells both constants were a median 2% above those of a method in VASP, whose static constant erred by about 25% against measured oxides. That one was 1.6 to 1.8 times too high for five of nine films with much La or Zr, and only 0.4 to 0.6 of the four highest measured constants, those of Nb₂O₅, SrTa₂O₆, LaLuO₃ and a bismuth borate.", "electronic_dielectric_constant": 4.12, "static_dielectric_constant": 14.5, "mean_born_charges_e": {"O": -2.05, "Sn": 4.05, "W": 5.64, "Zn": 2.23}}, "run_times": ["r²SCAN+rVV10 relaxation, perturbation theory with a field and Allen–Feldman sums in our DFT code, 6 runs (99 to 101 atoms): 614 to 744 s each on 16 vCPUs (AMD EPYC)."]}